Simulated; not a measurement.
{"formula": "Si2ON2", "space_group": "Cmc2_1", "property": "a dopant's or impurity's charge states, levels and formation energy", "of": {"defect": "Mn on Si's site"}, "series": ["Guests on Si's site in Si2ON2 (Cmc2_1)", "Mn on Si's site in different crystals"], "results": {"r²SCAN": {"method": {"name": "r²SCAN supercell at one k-point, searched from several starting structures in PBEsol, corrected for its size, and set against HSE06's band edges, with the energies of the states that are stable or nearly so from a larger supercell of 160 atoms", "program": "VASP 6.6.1 for the supercells and the alignment of the band edges, and our DFT code for the host's permittivities, gap in HSE06 and competing phases, with our own scripts for the search, the relaxations and the size correction", "known_error": "As it's run here, against 45 measured levels of 3d metals on a site (19 in Si or Ge), this method was 0.21 eV off on average, or 17% of the gap (101% at worst), and mostly too high, where guessing mid-gap is 24% off. Any that it didn't find in the gap (8) count as at its edge. That missed our pass mark, since it often mistook the change from one guest to another. As it's run here, 30 levels of 3d metals were 0.19 eV from measured ones on average, or 22% of their mean depth, and mostly too high. Any that it didn't find in the gap (1) count as at its edge. The tests of the method as it's run here weren't blind: the calculation, and our rules for which values count, were refined after results on those cases had been seen, though nothing was fitted to them. With earlier builds and no larger supercell, a blind test passed our mark on 28 levels of Ti to Cu, nearly all in tetrahedral semiconductors, whose depths were 0.18 eV from measured ones on average (21% of the mean depth), though both in gaps of over 3.5 eV were 0.8 eV too high. Formation energies were checked only for 8 interstitial 3d metals in Si, and were 0.43 eV (16%) from measured ones on average, and mostly too low.", "formation_energies": "They are VASP's, all lowered by 0.11 eV, which is our DFT code's difference from it on single points at a charge of −1, each with its own elements. That is because VASP's PAW files here are lighter."}, "values": {"host_band_gap_in_HSE06_eV": 6.62, "stable_charges": [1, 0, -1, -2], "further_charges_may_be_stable": true, "transition_levels": [{"charges": "+1/0", "above_valence_band_eV": 1.58, "below_conduction_band_eV": 5.04}, {"charges": "0/-1", "above_valence_band_eV": 2.67, "below_conduction_band_eV": 3.94}, {"charges": "-1/-2", "above_valence_band_eV": 4.15, "below_conduction_band_eV": 2.46}], "formation_energy_with_fermi_level_at_valence_band_top_eV": {"+1": 1.46, "0": 3.03, "-1": 5.71, "-2": 9.86, "-3": 16.59, "-4": 23.52}, "formation_energy_with_fermi_level_in_mid_gap_eV": 2.4, "growth_for_these_energies": {"favours_the_defect": "most", "chemical_potentials_from_elements_at_0_K_eV": {"Mn": -0.56, "Si": -1.69}, "in_equilibrium_with": ["N₂ gas at 1000 K and 1 bar", "solid MnSiN₂ from our own calculations", "solid SiO₂ from the Materials Project"]}, "unpaired_electrons": {"+1": 2, "0": 3, "-1": 4, "-2": 5}, "capture_of_a_carrier": {"charge_before": 0, "captures": "electron", "zero_phonon_line_eV": 3.94, "relaxation_energy_eV": 0.92, "mean_phonon_energy_meV": 104, "huang_rhys_factor": 8.9, "classical_barrier_to_nonradiative_capture_eV": 2.47, "emission_peak_if_radiative_eV": 3.02, "emission_width_at_300_K_eV": 0.74}}, "bader_charges": {"method": "Bader's partition of r²SCAN's density in our DFT code, on VASP's structures and spins, in units of e. They are usually much smaller than formal charges.", "by_the_cell's_charge": {"+1": {"guest": 1.82, "atom_that_it_replaces": 3.26, "nearest_neighbours": [{"element": "O", "count": 1, "mean_charge": -1.26, "in_the_perfect_crystal": -1.7}, {"element": "N", "count": 3, "mean_charge": -1.86, "in_the_perfect_crystal": -2.41}]}, "0": {"guest": 1.77, "atom_that_it_replaces": 3.26, "nearest_neighbours": [{"element": "O", "count": 1, "mean_charge": -1.41, "in_the_perfect_crystal": -1.7}, {"element": "N", "count": 3, "mean_charge": -2.02, "in_the_perfect_crystal": -2.41}]}, "−1": {"guest": 1.65, "atom_that_it_replaces": 3.26, "nearest_neighbours": [{"element": "O", "count": 1, "mean_charge": -1.49, "in_the_perfect_crystal": -1.7}, {"element": "N", "count": 3, "mean_charge": -2.2, "in_the_perfect_crystal": -2.41}]}, "−2": {"guest": 1.39, "atom_that_it_replaces": 3.26, "nearest_neighbours": [{"element": "O", "count": 1, "mean_charge": -1.59, "in_the_perfect_crystal": -1.7}, {"element": "N", "count": 3, "mean_charge": -2.32, "in_the_perfect_crystal": -2.41}]}}}, "second_code": {"method": "Our DFT code repeated the stable states in r²SCAN as single points on VASP's structures and spins, with its own PAW files and its own energies of the elements. It then searched each for a lower electronic state, with the spin free and the atoms held. The structures, the band edges, any change in a larger supercell and any hydrogen-like estimate are taken from the first calculation, so those aren't checked.", "levels_above_valence_band": {"(+1/0)": {"VASP_eV": 1.58, "dft_eV": 1.6, "difference_as_percent_of_the_gap": 0.3}, "(0/−1)": {"VASP_eV": 2.67, "dft_eV": 2.69, "difference_as_percent_of_the_gap": 0.3}, "(−1/−2)": {"VASP_eV": 4.15, "dft_eV": 4.17, "difference_as_percent_of_the_gap": 0.2}}, "formation_energy_from_the_elements_in_mid_gap": {"VASP_eV": 3.63, "dft_eV": 3.52, "difference_as_percent": -3.0}, "search_by_charge": {"+1": "It found no state more than 0.05 eV lower.", "0": "It found no state more than 0.05 eV lower.", "−1": "It found no state more than 0.05 eV lower.", "−2": "It found no state more than 0.05 eV lower."}}}, "HSE06": {"method": {"name": "HSE06 supercell at one k-point, with the atoms relaxed from where r²SCAN left them after a search in PBEsol, and also from where the other hybrid did, and corrected for its size, with r²SCAN's changes of energy in a larger supercell of 160 atoms", "program": "Our DFT code, after the semilocal runs in VASP 6.6.1, with our own scripts for the search, the relaxations and the size correction", "known_error": "As it's run here, against 45 measured levels of 3d metals on a site (19 in Si or Ge), this method was 0.18 eV off on average, or 16% of the gap (101% at worst), where guessing mid-gap is 24% off. Any that it didn't find in the gap (7) count as at its edge. That missed our pass mark, since it often mistook the change from one guest to another. As it's run here, 30 levels of 3d metals were 0.18 eV from measured ones on average, or 21% of their mean depth. Any that it didn't find in the gap (5) count as at its edge. The tests of the method as it's run here weren't blind: the calculation, and our rules for which values count, were refined after results on those cases had been seen, though nothing was fitted to them."}, "values": {"host_band_gap_eV": 6.6, "stable_charges": [1, 0, -1, -2], "transition_levels": [{"charges": "+1/0", "above_valence_band_eV": 1.01, "below_conduction_band_eV": 5.59}, {"charges": "0/-1", "above_valence_band_eV": 2.12, "below_conduction_band_eV": 4.48}, {"charges": "-1/-2", "above_valence_band_eV": 3.8, "below_conduction_band_eV": 2.8}], "capture_of_a_carrier": {"charge_before": -2, "captures": "hole", "zero_phonon_line_eV": 3.8, "relaxation_energy_eV": 1.06, "mean_phonon_energy_meV": 93, "huang_rhys_factor": 11.4, "classical_barrier_to_nonradiative_capture_eV": 1.78, "emission_peak_if_radiative_eV": 2.74, "emission_width_at_300_K_eV": 0.76}}}, "DD-RSH-CAM": {"method": {"name": "DD-RSH-CAM supercell at one k-point, with the atoms relaxed from where r²SCAN left them after a search in PBEsol, and corrected for its size, with r²SCAN's changes of energy in a larger supercell of 160 atoms", "program": "Our DFT code, after the semilocal runs in VASP 6.6.1, with our own scripts for the search, the relaxations and the size correction", "known_error": "As it's run here, against 42 measured levels of 3d metals on a site (19 in Si or Ge), this method was 0.23 eV off on average, or 19% of the gap (89% at worst), where guessing mid-gap is 24% off. Any that it didn't find in the gap (7) count as at its edge. That missed our pass mark, since it often mistook the change from one guest to another. It gave no value for 3 more. As it's run here, 27 levels of 3d metals were 0.44 eV from measured ones on average, or 51% of their mean depth. We count that as a miss. Any that it didn't find in the gap (7) count as at its edge. It gave no value for 3 more, which may be the harder ones. The tests of the method as it's run here weren't blind: the calculation, and our rules for which values count, were refined after results on those cases had been seen, though nothing was fitted to them."}, "values": {"host_band_gap_eV": 8.13, "stable_charges": null, "transition_levels": [{"charges": "+1/0", "above_valence_band_eV": null, "below_conduction_band_eV": null}, {"charges": "0/-1", "above_valence_band_eV": null, "below_conduction_band_eV": null}, {"charges": "-1/-2", "above_valence_band_eV": null, "below_conduction_band_eV": null}, {"charges": "-2/-4", "above_valence_band_eV": null, "below_conduction_band_eV": null}]}}}, "formation_energy_from_the_elements_in_mid_gap": {"about": "The guest comes from its element at 0 K, and any atom that it replaces returns to its own, so no compound limits their chemical potentials. The Fermi level is in the middle of HSE06's gap, and each method has its own lowest charge there. The elements have r²SCAN's structures and magnetic orders in each method, but for weak moments and moves worth under 0.05 eV, and any change that r²SCAN found in a larger supercell is added in each. Unless it's noted otherwise, the r²SCAN and rev-vdW-DF2 values are VASP's, shifted by our DFT code's difference from it on single points in r²SCAN. The HSE06 value comes from the same code and supercells as its levels, with no dispersion forces. The rev-vdW-DF2 value comes from single points in VASP on r²SCAN's structures and spins, at each charge within 0.5 eV of the lowest in r²SCAN. HSE06's and rev-vdW-DF2's formation energies haven't been checked against measurements. HSE06's value rests on elemental Mn, and a hybrid is poorly suited to a magnetic metal.", "r²SCAN": {"program": "VASP, shifted towards our DFT code", "charge": -1, "energy_eV": 3.52}, "HSE06": {"program": "our DFT code", "charge": -1, "energy_eV": 3.26, "by_charge_with_fermi_level_at_valence_band_top_eV": {"+1": 3.43, "0": 4.44, "−1": 6.56, "−2": 10.36}}, "rev-vdW-DF2": {"program": "VASP, shifted towards our DFT code", "charge": -1, "energy_eV": 3.71}, "agreement": {"on_the_sign": "they agree", "spread_eV": 0.45, "spread_as_percent_of_the_mean_size": 13}}, "explaining_quantities": {"about": "These are for the first supercell, and the charges that came out stable, except those whose energy is only an estimate. Each functional relaxes from the last one's structure, and stops once it's predicted to gain under 8 meV more (16 in r²SCAN, after its first step), so distances may be a few hundredths of an Å off its own minimum, or still the last one's. One k-point can split bonds that should be equal, by as much as 6% for a soft centre in a narrow gap, and so a splitting of that size doesn't show a real distortion. A guest's move off its site may be false too. Orbitals are Kohn–Sham ones at the supercell's one k-point, which misses the band edges, and count from that functional's own valence-band top with no correction for the cell's charge, so they aren't transition levels. The nearest atoms needn't all be bonded.", "host_band_edges_on_r²SCAN's_structure_with_the_mean_potentials_aligned": {"r²SCAN": {"valence_band_top_eV": 0.0, "conduction_band_bottom_eV": 5.63}, "HSE06": {"valence_band_top_eV": -0.72, "conduction_band_bottom_eV": 5.9}}, "host_static_permittivity_in_r²SCAN_principal_values": [5.4, 6.1, 6.5], "r²SCAN": {"moments_and_shares": "within VASP's atomic spheres", "nearest_atoms_of_the_replaced_atom_Å": {"O": [1.62], "N": [1.72, 1.72, 1.73]}, "by_charge": {"+1": {"nearest_atoms_Å": {"O": [1.7], "N": [1.77, 1.77, 1.78]}, "guest_off_its_site_Å": 0.05, "largest_move_of_a_host_atom_Å": 0.14, "the_cell's_moment_μB": 2, "moment_on_the_guest_μB": 1.81, "highest_filled_orbital": {"eV": -0.16, "percent_on_the_guest": 10}, "lowest_empty_orbital": {"eV": 1.39, "percent_on_the_guest": 62}}, "0": {"nearest_atoms_Å": {"O": [1.78], "N": [1.82, 1.84, 1.85]}, "guest_off_its_site_Å": 0.13, "largest_move_of_a_host_atom_Å": 0.37, "the_cell's_moment_μB": 3, "moment_on_the_guest_μB": 2.69, "highest_filled_orbital": {"eV": 0.93, "percent_on_the_guest": 54}, "lowest_empty_orbital": {"eV": 1.84, "percent_on_the_guest": 65}}, "-1": {"nearest_atoms_Å": {"O": [1.83], "N": [1.88, 1.94, 1.95]}, "guest_off_its_site_Å": 0.2, "largest_move_of_a_host_atom_Å": 0.5, "the_cell's_moment_μB": 4, "moment_on_the_guest_μB": 3.55, "highest_filled_orbital": {"eV": 1.7, "percent_on_the_guest": 63}, "lowest_empty_orbital": {"eV": 2.69, "percent_on_the_guest": 68}}, "-2": {"nearest_atoms_Å": {"O": [1.92], "N": [1.98, 2.02, 2.02]}, "guest_off_its_site_Å": 0.19, "largest_move_of_a_host_atom_Å": 0.6, "the_cell's_moment_μB": 5, "moment_on_the_guest_μB": 4.32, "highest_filled_orbital": {"eV": 2.92, "percent_on_the_guest": 74}, "lowest_empty_orbital": {"eV": 6.23, "percent_on_the_guest": 1}}}}, "HSE06": {"moments_and_shares": "Hirshfeld's and Voronoi's, in our DFT code", "nearest_atoms_of_the_replaced_atom_Å": {"O": [1.62], "N": [1.72, 1.72, 1.73]}, "by_charge": {"+1": {"nearest_atoms_Å": {"O": [1.68], "N": [1.75, 1.75, 1.76]}, "guest_off_its_site_Å": 0.06, "largest_move_of_a_host_atom_Å": 0.13, "the_cell's_moment_μB": 2, "moment_on_the_guest_μB": 1.82, "highest_filled_orbital": {"eV": -0.2, "percent_on_the_guest": 1}, "lowest_empty_orbital": {"eV": 2.46, "percent_on_the_guest": 50}}, "0": {"nearest_atoms_Å": {"O": [1.77], "N": [1.81, 1.82, 1.84]}, "guest_off_its_site_Å": 0.13, "largest_move_of_a_host_atom_Å": 0.36, "the_cell's_moment_μB": 3, "moment_on_the_guest_μB": 2.72, "highest_filled_orbital": {"eV": 0.42, "percent_on_the_guest": 29}, "lowest_empty_orbital": {"eV": 2.83, "percent_on_the_guest": 52}}, "-1": {"nearest_atoms_Å": {"O": [1.81], "N": [1.87, 1.93, 1.94]}, "guest_off_its_site_Å": 0.2, "largest_move_of_a_host_atom_Å": 0.48, "the_cell's_moment_μB": 4, "moment_on_the_guest_μB": 3.55, "highest_filled_orbital": {"eV": 1.14, "percent_on_the_guest": 37}, "lowest_empty_orbital": {"eV": 3.9, "percent_on_the_guest": 58}}, "-2": {"nearest_atoms_Å": {"O": [1.92], "N": [1.98, 2.02, 2.02]}, "guest_off_its_site_Å": 0.19, "largest_move_of_a_host_atom_Å": 0.6, "the_cell's_moment_μB": 5, "moment_on_the_guest_μB": 4.4, "highest_filled_orbital": {"eV": 2.42, "percent_on_the_guest": 54}, "lowest_empty_orbital": {"eV": 7.19, "percent_on_the_guest": 1}}}}, "DD-RSH-CAM": {"moments_and_shares": "Hirshfeld's and Voronoi's, in our DFT code", "nearest_atoms_of_the_replaced_atom_Å": {"O": [1.61], "N": [1.72, 1.72, 1.73]}, "by_charge": {"+3": {"is_settled": false, "nearest_atoms_Å": {"O": [1.74], "N": [1.87, 1.96, 2.0]}, "guest_off_its_site_Å": 0.31, "largest_move_of_a_host_atom_Å": 0.44, "the_cell's_moment_μB": 0, "moment_on_the_guest_μB": 3.61, "highest_filled_orbital": {"eV": -0.15, "percent_on_the_guest": 0}, "lowest_empty_orbital": {"eV": 3.22, "percent_on_the_guest": 2}}, "+1": {"is_settled": false, "nearest_atoms_Å": {"O": [1.67], "N": [1.77, 1.78, 1.78]}, "guest_off_its_site_Å": 0.06, "largest_move_of_a_host_atom_Å": 0.15, "the_cell's_moment_μB": 2, "moment_on_the_guest_μB": 2.65, "highest_filled_orbital": {"eV": -0.21, "percent_on_the_guest": 0}, "lowest_empty_orbital": {"eV": 3.3, "percent_on_the_guest": 36}}, "0": {"is_settled": false, "nearest_atoms_Å": {"O": [1.77], "N": [1.83, 1.83, 1.84]}, "guest_off_its_site_Å": 0.13, "largest_move_of_a_host_atom_Å": 0.37, "the_cell's_moment_μB": 3, "moment_on_the_guest_μB": 3.15, "highest_filled_orbital": {"eV": -0.13, "percent_on_the_guest": 2}, "lowest_empty_orbital": {"eV": 3.96, "percent_on_the_guest": 43}}, "-1": {"is_settled": false, "nearest_atoms_Å": {"O": [1.8], "N": [1.87, 1.94, 1.96]}, "guest_off_its_site_Å": 0.21, "largest_move_of_a_host_atom_Å": 0.48, "the_cell's_moment_μB": 4, "moment_on_the_guest_μB": 3.69, "highest_filled_orbital": {"eV": 0.51, "percent_on_the_guest": 16}, "lowest_empty_orbital": {"eV": 5.83, "percent_on_the_guest": 61}}, "-2": {"is_settled": false, "nearest_atoms_Å": {"O": [1.92], "N": [2.0, 2.02, 2.04]}, "guest_off_its_site_Å": 0.2, "largest_move_of_a_host_atom_Å": 0.61, "the_cell's_moment_μB": 5, "moment_on_the_guest_μB": 4.54, "highest_filled_orbital": {"eV": 1.7, "percent_on_the_guest": 37}, "lowest_empty_orbital": {"eV": 8.76, "percent_on_the_guest": 1}}, "-4": {"is_settled": false, "nearest_atoms_Å": {"N": [2.07, 2.1, 2.11], "O": [2.25], "Si": [2.49]}, "guest_off_its_site_Å": 0.53, "largest_move_of_a_host_atom_Å": 1.89, "the_cell's_moment_μB": 5, "moment_on_the_guest_μB": 4.6, "highest_filled_orbital": {"eV": 3.32, "percent_on_the_guest": 24}, "lowest_empty_orbital": {"eV": 8.56}}}}}, "structure": {"host": {"relaxed_in": "r²SCAN", "relaxed_by": "our DFT code", "cell": {"a": 8.885, "b": 5.501, "c": 4.856}, "sites": [["Si", "8b", 0.1768, 0.1507, 0], ["O", "4a", 0, 0.2111, 0.0515], ["N", "8b", 0.2182, 0.1241, 0.6551]], "starting_structure": "a measured one from the Crystallography Open Database"}, "defect_in_r²SCAN": {"supercell_vectors_Å": [[8.885, -5.501, 0.0], [-8.885, -5.501, 0.0], [0.0, -5.501, -9.712]], "the_16_nearest_atoms_from_the_guest_by_charge_Å": {"+1": [["O", -1.63, 0.38, 0.27], ["N", 1.04, 1.21, 0.77], ["N", 0.45, -0.21, -1.7], ["N", 0.41, -1.56, 0.75], ["Si", 0.02, -1.69, 2.45], ["Si", 0.02, -1.74, -2.45], ["Si", 1.37, 1.08, -2.45], ["Si", 1.36, 1.04, 2.47], ["Si", 1.35, 2.76, -0.02], ["Si", 1.35, -2.82, -0.03], ["N", 0.95, 2.56, -1.68], ["N", 0.4, -0.18, 3.18], ["Si", -3.22, -0.04, -0.01], ["O", -1.55, -2.0, -2.17], ["N", 0.95, -2.96, -1.69], ["O", -1.55, -2.02, 2.64]], "0": [["O", -1.62, 0.5, 0.56], ["N", 0.42, -1.6, 0.77], ["N", 1.11, 1.22, 0.81], ["N", 0.6, -0.24, -1.73], ["Si", 0.14, -1.73, -2.43], ["Si", 0.09, -1.68, 2.47], ["Si", 1.46, 1.05, -2.42], ["Si", 1.44, 1.05, 2.47], ["Si", 1.42, 2.71, 0.02], ["Si", -3.11, 0.03, 0.1], ["Si", 1.41, -2.79, 0.01], ["N", 1.03, 2.54, -1.65], ["O", -1.44, -1.99, -2.14], ["N", 0.51, -0.19, 3.22], ["N", 1.04, -2.97, -1.66], ["O", -1.48, -1.98, 2.73]], "-1": [["O", -1.6, 0.49, 0.72], ["N", 0.68, -0.24, -1.73], ["N", 0.36, -1.73, 0.8], ["N", 1.24, 1.25, 0.83], ["Si", 0.23, -1.72, -2.39], ["Si", 0.13, -1.71, 2.47], ["Si", 1.53, 1.05, -2.39], ["Si", -3.04, 0.03, 0.18], ["Si", 1.5, 1.05, 2.47], ["Si", 1.51, 2.71, 0.06], ["Si", 1.41, -2.81, 0.06], ["O", -1.36, -1.99, -2.13], ["N", 1.12, 2.55, -1.63], ["N", 0.57, -0.21, 3.22], ["N", 1.1, -2.99, -1.63], ["N", -3.29, -0.14, -1.53]], "-2": [["O", -1.72, 0.66, 0.56], ["N", 0.52, -0.25, -1.9], ["N", 1.42, 1.19, 0.8], ["N", 0.36, -1.82, 0.8], ["Si", 0.14, -1.76, 2.42], ["Si", 1.48, 0.97, -2.44], ["Si", 0.18, -1.76, -2.46], ["Si", 1.56, 0.99, 2.43], ["Si", 1.55, 2.65, 0.01], ["Si", -3.08, 0.02, 0.1], ["Si", 1.38, -2.86, 0.02], ["N", 1.13, 2.5, -1.68], ["N", 0.61, -0.26, 3.18], ["O", -1.41, -2.12, -2.23], ["N", 1.07, -3.03, -1.68], ["N", -3.35, -0.21, -1.62]]}}}, "notes": {"on all the methods": ["Charges from +3 to −5 were calculated, in a supercell of 80 atoms whose images lie 10.4 Å apart. There, at one mean-value k-point, away from Γ, VASP relaxed 124 defect structures with PBEsol, and then, with r²SCAN, the best at each charge that the defect held. A relaxation stops, often at its first step in the second functional, once it is predicted to gain under 4 meV more in the first or 8 meV in the second (16 after its first step), and that gain is counted. One that runs out of steps may have up to 50 meV left. The size correction (after Kumagai and Oba) uses a static permittivity of 5.4 to 6.5 by axis. Of the structures in PBEsol, 40 began from random distortions, at charges of +1, 0, −1, −2, −3 and −4, and three of these came to no usable end. Where PBEsol left other forms near the best there, the lowest few were relaxed in r²SCAN too. Last, eight in PBEsol began from the best structure of a nearby charge. That stage found no clearly lower state that is counted. Its best at −5 was so far from stable in PBEsol that it was taken no further.", "Only the nearest neighbours are listed, so longer bonds may be left out.", "Every value leaves out spin–orbit coupling, which in r²SCAN hardly changes the host's gap.", "The host was relaxed with its symmetry kept. On a coarser k-mesh that both codes took, VASP's gap with the supercell's PAW files differs from our DFT code's in HSE06 by +0.005 eV (+0.1%), and in DD-RSH-CAM by +0.015 eV (+0.2%).", "DD-RSH-CAM's share of exact exchange comes from the electronic permittivity in r²SCAN, and wasn't made self-consistent. Fitted to the screening in the random-phase approximation on r²SCAN's bands, its inverse range is 1.41 Å⁻¹.", "The search can still miss a lower structure. In 91 settled defects of a random sample, twelve further random starting structures at each charge that they held lowered the least energy at some Fermi level by over 0.1 eV in 11, in r²SCAN's first supercell. The median of those falls was 0.4 eV (17% of the gap), and the largest 1.9 eV. Counting unstable charges too, 27 of 424 states fell by over 0.1 eV. This record's values include no such further random structures.", "To scale any error here, 0.1 eV is 1.5% of this crystal's gap in HSE06. The tests and other runs of ours that the methods' notes cite mostly used earlier builds of the programs."], "on r²SCAN": ["Aligned by the mean electrostatic potential, HSE06's valence-band top lies 0.72 eV below r²SCAN's, and its conduction-band bottom 0.27 eV above r²SCAN's, whose gap is 5.63 eV with the supercell's settings. Unless it is said below, a deep level stays put while those edges move, so its depth changes by that edge's shift.", "With r²SCAN, VASP also relaxed the states that are stable or nearly so in a larger supercell, of 160 atoms whose images lie 13.2 Å apart, and corrected them likewise. That changed their energies by −0.03 eV at +1, −0.01 eV at 0, −0.04 eV at −1, −0.19 eV at −2 and −0.07 eV at −3. The results include those changes, while the structures and the relaxation that follows a capture are the first cell's. Any other charge takes the change of the nearest one that was repeated. Counting from the valence-band top, the first cell alone gave (+1/0) at 1.56 eV; (0/−1) at 2.70 eV; (−1/−2) at 4.31 eV; (−2/−3) at 6.61 eV. A still larger cell might move (−1/−2) by up to as much again, either way.", "At a charge of +1, with two unpaired electrons and 93% of the atoms' spin on one Mn, it has 1 O at 1.70 Å and 3 N at 1.77 Å, where Si had 1 O at 1.62 Å and 3 N at 1.72 Å. At a charge of 0, with three unpaired electrons and 93% of the atoms' spin on one Mn, it has 1 O at 1.78 Å and 3 N at 1.84 Å, where Si had 1 O at 1.62 Å and 3 N at 1.72 Å. At a charge of −1, with four unpaired electrons and 95% of the atoms' spin on one Mn, it has 1 O at 1.83 Å and 3 N at 1.88 to 1.95 Å, where Si had 1 O at 1.62 Å and 3 N at 1.72 Å. At a charge of −2, with five unpaired electrons and 95% of the atoms' spin on one Mn, it has 1 O at 1.92 Å and 3 N at 1.98 to 2.02 Å, where Si had 1 O at 1.62 Å and 3 N at 1.72 Å.", "At a charge of 0 the defect can capture an electron from the conduction-band bottom, which frees 3.94 eV. The atoms then move, by 1.5 amu^½ Å in mass-weighted distance, and give 0.92 eV to phonons, so the emission peaks at 3.02 eV. Of that relaxation, 0.29 eV is the correction for the cell's size, mostly for the ions' polarisation beyond it. The motion and its forces are only those within the cell. By the forces that set off that motion, the phonons' mean energy is 104 meV, and so the Huang–Rhys factor is 8.9. That makes the band 0.73 eV wide at half its height in the cold, and 0.74 eV at 300 K. The two states' parabolas cross 2.5 eV up, which is the classical barrier to capture without light. Any error in HSE06's gap passes into these energies. Stiff modes rule the phonons' mean energy, so the Huang–Rhys factor is a lower bound. This isn't the light of a transition within Mn's own d or f shells, which wasn't calculated. The electron is taken from its band's edge, though by this method it first traps itself in this crystal, by perhaps 0.17 eV, which would lower the zero-phonon line by as much. In our tests of an earlier version of this method in GaN, emission peaks were 0.15 to 0.9 eV too low, or 4 to 26% of its gap.", "Where Mn has a partly filled d or f shell, its levels are less sure, since r²SCAN misplaces such a shell. At a charge of +3 a state with two unpaired electrons lay lowest in PBEsol, but had some of its charge in a band. So the one that was kept, with no unpaired electrons, may be an excited state, and that charge more stable than it seems.", "No formation energy is given at a charge of +3, where the spin that lay lowest in PBEsol had some of its charge in a band, so that the one that was kept may be an excited state.", "N₂ and O₂ are taken as no richer than at 1000 K and 1 bar, and all else is at 0 K. With the Fermi level less than 1.69 eV below the conduction-band bottom its energy is below zero, so it would form until it had pushed the Fermi level back.", "The size correction reaches 4.7 eV in the first supercell, so the energy at a charge of −3 and −4 is less sure. HSE06 often makes so wide a gap too narrow, by a few tenths of an eV or, in the widest, by over 2 eV, so levels may lie further from one edge or both than is given, and one just inside the true gap may be missed. The edges' error also passes into the formation energies of charged states, and of those with a shallow or localised carrier.", "The chemical potentials rest on energies at 0 K in r²SCAN, by our DFT code, of the elements, the host and any competing phases, each relaxed within its symmetry and searched for lower magnetic states in small cells. Those phases were picked from lists of known and predicted crystals by earlier calculations and learned potentials' estimates, so one may have been missed. Unmeasured cells that seem to be only the host with a little of the guest weren't counted."], "on HSE06": ["Our DFT code then relaxed the perfect cell and nine of the defect's structures in HSE06, on the same lattice. The perfect cell's atoms hardly moved. The valence-band top and the gap of 6.60 eV are HSE06's by our DFT code for the crystal's own cell, whose atoms were relaxed likewise, but on a k-mesh and with its symmetry kept. That narrowed the gap by 0.02 eV.", "At each structure's end our DFT code searched for a lower electronic state, with the net spin free. The atoms were held in that search, so it can miss a state that is lower only once they have moved. For the states that count it found none more than 0.03 eV lower.", "At a charge of +3 the defect was also relaxed from the structure and spin that it has in DD-RSH-CAM, which gave the state that counts, whose gain on relaxing is from there.", "With r²SCAN, VASP also relaxed the states that are stable or nearly so in a larger supercell, of 160 atoms whose images lie 13.2 Å apart, and corrected them likewise. That changed their energies by −0.03 eV at +1, −0.01 eV at 0, −0.04 eV at −1, −0.19 eV at −2 and −0.07 eV at −3. HSE06 wasn't run in that cell, and its energies at those charges are given the same changes. A still larger cell might move a level by up to as much again, either way. Any other charge takes the change of the nearest one that was repeated.", "As the Fermi level rises through the gap, the defect's charge goes from +1 to 0, then −1, then −2. (+1/0) lies 1.01 eV above the valence-band top and 5.59 eV below the conduction-band bottom. (0/−1) lies 2.12 eV above the valence-band top and 4.48 eV below the conduction-band bottom. (−1/−2) lies 3.80 eV above the valence-band top and 2.80 eV below the conduction-band bottom.", "Counting from the valence-band top, the study from r²SCAN's energies, in HSE06's gap of 6.62 eV on r²SCAN's structure, has (+1/0) at 1.58 eV; (0/−1) at 2.67 eV; (−1/−2) at 4.15 eV.", "At a charge of +1, with two unpaired electrons and 89% of the atoms' spin on one Mn, it has 1 O at 1.68 Å and 3 N at 1.75 Å, where Si had 1 O at 1.62 Å and 3 N at 1.72 Å. At a charge of 0, with three unpaired electrons and 90% of the atoms' spin on one Mn, it has 1 O at 1.77 Å and 3 N at 1.81 to 1.84 Å, where Si had 1 O at 1.62 Å and 3 N at 1.72 Å. At a charge of −1, with four unpaired electrons and 89% of the atoms' spin on one Mn, it has 1 O at 1.81 Å and 3 N at 1.87 to 1.94 Å, where Si had 1 O at 1.62 Å and 3 N at 1.72 Å. At a charge of −2, with five unpaired electrons and 88% of the atoms' spin on one Mn, it has 1 O at 1.92 Å and 3 N at 1.98 to 2.02 Å, where Si had 1 O at 1.62 Å and 3 N at 1.72 Å.", "The defect's own relaxation in HSE06 gained 0.95 eV at +3, 0.03 eV at +1, 0.02 eV at 0, 0.01 eV at −1, 0.01 eV at −2, 0.04 eV at −3 and 0.02 eV at −4.", "At a charge of −2 the defect can capture a hole from the valence-band top, which frees 3.80 eV. The atoms then move, by 2.2 amu^½ Å in mass-weighted distance, and give 1.06 eV to phonons, so the emission peaks at 2.74 eV. Of that relaxation, 0.29 eV is the correction for the cell's size, mostly for the ions' polarisation beyond it. The motion and its forces are only those within the cell. By the forces that set off that motion, the phonons' mean energy is 93 meV, and so the Huang–Rhys factor is 11. That makes the band 0.74 eV wide at half its height in the cold, and 0.76 eV at 300 K. The two states' parabolas cross 1.8 eV up, which is the classical barrier to capture without light. Any error in HSE06's gap passes into these energies. Stiff modes rule the phonons' mean energy, so the Huang–Rhys factor is a lower bound. This isn't the light of a transition within Mn's own d or f shells, which wasn't calculated. This hybrid's light, as it's calculated here, wasn't checked against measurement.", "Where Mn has a partly filled d or f shell, its levels are less sure, since its starting structures and spins come from semilocal functionals, and a hybrid too can misplace such a shell.", "HSE06 often makes so wide a gap too narrow, by a few tenths of an eV or, in the widest, by over 2 eV, so levels may lie further from one edge or both than is given, and one just inside the true gap may be missed."], "on DD-RSH-CAM": ["Our DFT code then relaxed the perfect cell and eight of the defect's structures in DD-RSH-CAM, on the same lattice. The perfect cell's atoms moved by up to 0.09 Å, which gained 0.27 eV, and the defect's structures were given the same moves beforehand. The valence-band top and the gap of 8.13 eV are DD-RSH-CAM's by our DFT code for the crystal's own cell, whose atoms were relaxed likewise, but on a k-mesh and with its symmetry kept. That narrowed the gap by 0.09 eV. DD-RSH-CAM's share of exact exchange falls from 100% at short range to 31% at long range, which is the inverse of the crystal's electronic permittivity, and is half way between at 0.3 Å.", "At a charge of +3 the last holes include some on the host's atoms, up to 6.5 Å from the guest. Their level of 0.71 eV is hardly deeper, if at all, than that of a hole in the perfect crystal, which we estimate at 0.81 eV. So that charge isn't counted. Whether a charge more positive than +1 is stable isn't known.", "At each structure's end our DFT code searched for a lower electronic state, with the net spin free. The atoms were held in that search, so it can miss a state that is lower only once they have moved. At a charge of +3 the state that counts is that search's, with opposed moments and no net spin, and lies 4.15 eV below the state with no net spin from which the search began, which is part of its gain on relaxing.", "With r²SCAN, VASP also relaxed the states that are stable or nearly so in a larger supercell, of 160 atoms whose images lie 13.2 Å apart, and corrected them likewise. That changed their energies by −0.03 eV at +1, −0.01 eV at 0, −0.04 eV at −1, −0.19 eV at −2 and −0.07 eV at −3. DD-RSH-CAM wasn't run in that cell, and its energies at those charges are given the same changes. A still larger cell might move a level by up to as much again, either way. Any other charge takes the change of the nearest one that was repeated.", "As the Fermi level rises through the gap, the defect's charge seems to go from +3 to +1, then 0, then −1, then −2, then −4. (+3/+1) isn't settled: at a charge of +2, its electron might trap itself in so polar a crystal, and no distortion that would trap it was calculated. Whatever that state's energy, the charges +3 and +1 cross 0.71 eV above the valence-band top and 7.41 eV below the conduction-band bottom. The charge of +1 may not be stable at all, since the state at a charge of +2 may lie lower. (+1/0) isn't settled, and came out 0.84 eV above the valence-band top and 7.28 eV below the conduction-band bottom. (0/−1) isn't settled, and came out 2.18 eV above the valence-band top and 5.94 eV below the conduction-band bottom. (−1/−2) isn't settled, and came out 4.30 eV above the valence-band top and 3.83 eV below the conduction-band bottom. (−2/−4) isn't settled, and came out 7.98 eV above the valence-band top and 0.15 eV below the conduction-band bottom. It takes more than one electron at once (negative U), and there the charge −3 lies 0.32 eV higher.", "Counting from the valence-band top, the study from r²SCAN's energies, in HSE06's gap of 6.6 eV, has (+1/0) at 1.58 eV; (0/−1) at 2.67 eV; (−1/−2) at 4.15 eV. That puts (+1/0) 5.04 eV, (0/−1) 3.94 eV and (−1/−2) 2.46 eV below HSE06's conduction-band bottom.", "At a charge of +3, it has 1 O at 1.74 Å and 3 N at 1.87 to 2.00 Å, where Si had 1 O at 1.61 Å and 3 N at 1.72 Å, and lies 0.3 Å off the site. At a charge of +1, with two unpaired electrons and 79% of the atoms' spin on one Mn, it has 1 O at 1.67 Å and 3 N at 1.78 Å, where Si had 1 O at 1.61 Å and 3 N at 1.72 Å. At a charge of 0, with three unpaired electrons and 89% of the atoms' spin on one Mn, it has 1 O at 1.77 Å and 3 N at 1.83 Å, where Si had 1 O at 1.61 Å and 3 N at 1.72 Å. At a charge of −1, with four unpaired electrons and 92% of the atoms' spin on one Mn, it has 1 O at 1.80 Å and 3 N at 1.87 to 1.96 Å, where Si had 1 O at 1.61 Å and 3 N at 1.72 Å. At a charge of −2, with five unpaired electrons and 91% of the atoms' spin on one Mn, it has 1 O at 1.92 Å and 3 N at 2.00 to 2.04 Å, where Si had 1 O at 1.61 Å and 3 N at 1.72 Å.", "The defect's own relaxation in DD-RSH-CAM gained 4.38 eV at +3, 0.01 eV at +1, 0.02 eV at 0, 0.03 eV at −1, 0.05 eV at −2, 0.34 eV at −3 and 0.23 eV at −4.", "The following capture's numbers are only for information, and aren't settled, since its level isn't. At a charge of −2 the defect can capture a hole from the valence-band top, which frees 4.30 eV. The atoms then move, by 2.2 amu^½ Å in mass-weighted distance, and give 1.20 eV to phonons, so the emission peaks at 3.10 eV. Of that relaxation, 0.31 eV is the correction for the cell's size, mostly for the ions' polarisation beyond it. The motion and its forces are only those within the cell. By the forces that set off that motion, the phonons' mean energy is 96 meV, and so the Huang–Rhys factor is 12. That makes the band 0.80 eV wide at half its height in the cold, and 0.82 eV at 300 K. The two states' parabolas cross 2.0 eV up, which is the classical barrier to capture without light. Any error in DD-RSH-CAM's gap passes into these energies.", "Where Mn has a partly filled d or f shell, its levels are less sure, since its starting structures and spins come from semilocal functionals, and a hybrid too can misplace such a shell. That near the conduction-band bottom, and at so high a charge, (−2/−4) may not lie in the gap at all, given the error of the correction for the cell's size.", "In our tests on oxides of Zn, Cd or main-group metals, DD-RSH-CAM's gap was usually wider than the measured one, in nine of them by 0.7 eV on average. So this gap may be too wide, and levels may lie nearer one edge or both than is given.", "The search can miss holes that are trapped on separate anions, and the hybrid was given a further start for them only where its notes say so, on one choice of atoms. So a state with several holes may lie lower than any here, by some tenths of an eV or more, which would move or add levels on the valence band's side."]}, "run_times": ["HSE06 single point, with a search for lower states, in our DFT code (80 atoms): 14 s on one H200.", "HSE06 relaxation, with a search for lower states, in our DFT code (80 atoms): 10 s on one H200.", "HSE06 band edges of the host in our DFT code (10 atoms): 11 s on 16 vCPUs (AMD EPYC).", "HSE06 relaxation of the host's own cell in our DFT code (10 atoms): 100 s on 8 vCPUs (Intel Xeon).", "HSE06 band edges of the host in our DFT code (10 atoms): 27 s on 8 vCPUs (Intel Xeon).", "HSE06 relaxation, with a search for lower states, in our DFT code, 9 runs (80 atoms): 395 to 2,100 s each on 8 vCPUs (AMD EPYC, Intel Xeon).", "DD-RSH-CAM single point, with a search for lower states, in our DFT code (80 atoms): 16 s on one H200.", "DD-RSH-CAM relaxation, with a search for lower states, in our DFT code (80 atoms): 15 s on one H200.", "DD-RSH-CAM band edges of the host in our DFT code (10 atoms): 16 s on 16 vCPUs (AMD EPYC).", "DD-RSH-CAM relaxation of the host's own cell in our DFT code (10 atoms): 52 s on 8 vCPUs (AMD EPYC).", "DD-RSH-CAM band edges of the host in our DFT code (10 atoms): 79 s on 8 vCPUs (Intel Xeon).", "DD-RSH-CAM relaxation, with a search for lower states, in our DFT code, 9 runs (80 atoms): 296 to 8,581 s each on 8 vCPUs (AMD EPYC, Intel Xeon).", "HSE06 single point, with a search for lower states, in our DFT code (80 atoms): 1,376 s on 8 vCPUs (Intel Xeon).", "DD-RSH-CAM single point, with a search for lower states, in our DFT code (80 atoms): 1,127 s on 8 vCPUs (Intel Xeon).", "HSE06 single point of a reference in our DFT code, 2 runs (2 to 29 atoms): 11 to 1,838 s each on 8 vCPUs (AMD EPYC).", "r²SCAN single point, with a search for lower states, in our DFT code, 5 runs (80 atoms): 29 to 290 s each on 8 vCPUs (AMD EPYC, Intel Xeon).", "r²SCAN single point of a reference in our DFT code, 2 runs (2 to 29 atoms): 3 to 104 s each on 8 vCPUs (AMD EPYC)."]}